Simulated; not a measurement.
{"formula": "NaAg2Cl5", "space_group": "Cmcm", "property": "electric field gradients and quadrupole couplings", "method": {"name": "r²SCAN+rVV10", "program": "dft", "known_error": "In our tests on 74 crystals, none a known magnet or with a U, 83 quadrupole couplings lay typically 10% from the measured ones, but small ones can be far off, and in four salts with nearly degenerate d orbitals Fe's Mössbauer splittings were mostly 1.6 to 3 times too large."}, "notes": ["The gradients are for atoms at rest. Vzz is the tensor's principal value of largest size. A coupling is the size of eQVzz/h, for the isotope's tabulated quadrupole moment Q (Stone, IAEA, INDC(NDS)-0833, 2021). A site's number counts its element's sites in the structure's order.", "The gradients are those of the magnetic state, whose order, uneven filling of the orbitals or slight distortion can give a site a gradient or an asymmetry that the structure's symmetry forbids. Where it makes a site's atoms differ, the largest is given. An NQR line leaves out the hyperfine field of that order, which would split it.", "The remaining notes are on the crystal's structure and ground state.", "r²SCAN+rVV10 can choose the wrong magnetic order, or give one to a crystal that really has none."], "caution": "The crystal's structure or ground state is in some doubt; see the notes after the results.", "values": {"sites": {"Na": {"Vzz_1e21_V_per_m2": -0.91, "asymmetry": 0.05, "isotope": "23Na", "quadrupole_coupling_size_MHz": 2.28, "highest_NQR_line_MHz": 1.14}, "Ag": {"Vzz_1e21_V_per_m2": -7.58, "asymmetry": 0.58}, "Cl1": {"Vzz_1e21_V_per_m2": 20.4, "asymmetry": 0.15, "Vzz_axis": "along c", "isotope": "35Cl", "quadrupole_coupling_size_MHz": 40.3, "highest_NQR_line_MHz": 20.2}, "Cl2": {"Vzz_1e21_V_per_m2": -16.6, "asymmetry": 0.44, "Vzz_axis": "along a", "isotope": "35Cl", "quadrupole_coupling_size_MHz": 32.7, "highest_NQR_line_MHz": 16.9}, "Cl3": {"Vzz_1e21_V_per_m2": 13.9, "asymmetry": 0.31, "Vzz_axis": "towards a neighbouring Ag", "isotope": "35Cl", "quadrupole_coupling_size_MHz": 27.5, "highest_NQR_line_MHz": 14.0}}}, "structure": {"cell": {"a": 5.865, "b": 11.344, "c": 12.084}, "sites": [["Na", "4c", 0, 0.2615, 0.25], ["Ag", "8f", 0, 0.1533, 0.5563], ["Cl", "4c", 0, 0.769, 0.25], ["Cl", "8f", 0, 0.0521, 0.1245], ["Cl", "8f", 0, 0.343, 0.0375]], "relaxed_in": "r²SCAN+rVV10", "starting_structure": "a calculated one from the Alexandria database"}, "ground_state": {"method": "r²SCAN+rVV10", "program": "dft", "energy_above_hull_meV_per_atom": 52, "magnetic_order": "antiferromagnetic"}, "notes_on_the_results": {"notes": ["By Löwdin's projections, Cl1's p orbital along the axis of Vzz holds 1.64 electrons, and the two across it 1.94 each on average; Cl2's p orbital along the axis of Vzz holds 1.99 electrons, and the two across it 1.73 each on average; Cl3's p orbital along the axis of Vzz holds 1.70 electrons, and the two across it 1.93 each on average. These counts move charge from anions to cations, so they compare only between sites with like neighbours, and to about 0.03 electron. In our tests such counts followed large changes of a gradient, but not always those of about 10%.", "The remaining notes are on the crystal's structure and ground state.", "In r²SCAN+rVV10, a gap as narrow as this crystal's is often half the real one, or less."]}, "run_times": {"this_property": ["r²SCAN+rVV10 single point with electric field gradients (16 atoms, 144 k-points, spin-polarised): 75 s on 16 vCPUs (Intel Xeon).", "r²SCAN+rVV10 single point (16 atoms, 144 k-points, spin-polarised): 40 s on 16 vCPUs (AMD EPYC).", "Together these used 31 vCPU-minutes."]}}